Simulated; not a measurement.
{"formula": "ScOF", "space_group": "Fddd", "property": "band gap", "method": {"name": "HSE06, without phonons or spin–orbit coupling, but for the values that name the coupling", "program": "dft"}, "notes": ["HSE06's band edges were sought on its k-mesh, at points where the ground state's bands lie at or near their edges, and where its own levels pointed to a narrower gap. So a place that symmetry doesn't fix is usually taken from those bands, and is only rough.", "Coordinates of k are in the reciprocal axes of the conventional cell."], "caution": "The crystal's structure or ground state is in some doubt; see the notes after the results.", "values": {"band_gap_eV": 6.66, "gap_type": "indirect", "valence_top_at": "Γ", "conduction_bottom_at": "near k = (0.92, 0, 0)", "least_direct_gap_eV": 6.69, "least_direct_gap_at": "Γ", "band_gap_with_spin_orbit_eV": 6.66}, "structure": {"origin_choice": 2, "cell": {"a": 6.963, "b": 8.041, "c": 9.947}, "sites": [["Sc", "16f", 0.125, 0.4249, 0.125], ["O", "16g", 0.125, 0.125, 0.4907], ["F", "16c", 0, 0, 0]], "relaxed_in": "r²SCAN", "starting_structure": "a calculated one from the Open Quantum Materials Database"}, "ground_state": {"method": "r²SCAN", "program": "dft", "energy_above_hull_meV_per_atom": 35, "band_gap_eV": 5.29, "magnetic_order": "none"}, "notes_on_the_results": {"notes": ["Spin–orbit coupling doesn't change the gap in r²SCAN on this structure, and so is taken not to change HSE06's.", "The remaining notes are on the crystal's structure and ground state.", "The crystal lies 35 meV per atom above another structure of this formula, one from the Materials Project in space group P2_1/c."], "on_the_method": {"known_error": "In our tests on 19 crystals other than halides to which it gave over 6 eV, HSE06 missed the measured gap, mostly an edge of absorption, by 0.65 eV on average, and was usually too narrow."}}, "run_times": {"this_property": ["HSE06 single point with band energies (12 atoms, 45 k-points, bands at 7 k-points): 11 s on 16 vCPUs (AMD EPYC).", "r²SCAN+SOC single point with band energies (12 atoms, 75 k-points, with a search for the band edges over many further k-points): 10 s on 16 vCPUs (AMD EPYC).", "Together these used 5.6 vCPU-minutes.", "Of these, the runs added for a study of the band edges with spin–orbit coupling (methods run: r²SCAN+SOC) used 2.7 vCPU-minutes.", "A calculation may also rest on runs that weren't added for it."]}}